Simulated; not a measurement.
{"formula": "Ag2CrO2(PO4)", "space_group": "C2/m", "property": "relaxed structure and formation energy", "method": {"name": "r²SCAN+U (U = 1 eV on Cr)", "program": "dft", "known_error": "On oxides and halides with a U in our tests, it missed measured formation enthalpies by 0.03 eV per atom and volumes by 1% on average. Its competing phases and elements may have used one too. Put on one zero, their energies agreed within 0.13 meV per atom in nine of ten, but about one magnetic run in fifty ended in another state."}, "notes": ["DFT took every step of the relaxation. No distortion of lower symmetry was looked for, except any that an order of spins or orbitals brings, so the crystal may be unstable against one.", "The hull is built from a list of measured and predicted phases of these elements, in the same method. Most of those were relaxed by a learned potential and then loosely by DFT, which in a few left the potential's cell as it was.", "The energies of the metals with a U, and of O₂, F₂ and Cl₂, each have a shift that is fitted to measured formation enthalpies.", "A label such as O1 counts that element's sites, in the structure's order.", "The formation energy is relative to fcc Ag, Cr's fitted energy, black P (measured enthalpies usually start from red P or else from white P, which lies higher) and O₂'s fitted energy.", "Our list of phases has no other structure of this formula, so none was compared.", "r²SCAN+U can choose the wrong magnetic order, or give one to a crystal that really has none."], "caution": "Some of these results are doubtful; see the notes after them.", "values": {"formation_energy_eV_per_atom": -1.575, "energy_above_hull_meV_per_atom": 61, "band_gap_eV": 0.47, "gap_is_direct": false, "least_direct_gap_eV": 0.64, "density_g_per_cm3": 5.37, "volume_Å3_per_atom": 12.2, "magnetic_order": "ferromagnetic", "kind_of_order_is_decided_in_this_method": false, "net_moment_μB_per_formula_unit": 1.0, "dimensions_of_bonding": 3, "is_polar": false, "nearest_neighbours_Å": {"P–O": 1.53, "Cr–O": 1.59, "Ag–O": 2.21}, "neighbours": {"Ag": "6 O at 2.21 to 3.00 Å and 2 Ag at 2.97 and 3.10 Å [1 more O at 3.14 Å]", "Cr": "6 O at 1.59 to 2.17 Å [CrO₆ octahedron, uneven bonds, angles 74 to 109°]", "P": "4 O (3 at 1.53 and 1 at 1.56 Å)", "O1": "2 Cr at 1.74 and 2.17 Å and 2 Ag at 2.29 Å", "O2": "1 Cr at 1.59 Å and 2 Ag at 2.81 Å", "O3": "1 P at 1.56 Å, 1 Cr at 2.05 Å (P–O–Cr 123°) and 2 Ag at 2.45 Å", "O4": "1 P at 1.53 Å and 4 Ag (2 at 2.21 and 2 at 3.00 Å)", "O5": "1 P at 1.53 Å, 1 Cr at 1.95 Å (P–O–Cr 136°) and 1 Ag at 2.59 Å"}, "shortest_distances_of_other_pairs_Å": {"Cr–Cr": 3.04, "Ag–Cr": 3.29}, "lowest_mixture_of_other_formulas": [{"formula": "AgCrP2O7", "space_group": "P2_1/c", "share_of_atoms": 0.44, "formation_energy_eV_per_atom": -2.21, "structure_is_by_analogy": true}, {"formula": "Ag2CrO4", "space_group": "Pnma", "share_of_atoms": 0.42, "formation_energy_eV_per_atom": -1.107, "structure_is_from": "the Materials Project"}, {"formula": "Ag2PO4", "space_group": "Fddd", "share_of_atoms": 0.14, "formation_energy_eV_per_atom": -1.42, "structure_is_by_analogy": true}], "energy_above_that_mixture_meV_per_atom": 61}, "structure": {"cell": {"a": 12.204, "b": 6.321, "c": 6.329, "beta": 91.32}, "sites": [["Ag", "8j", 0.1041, 0.2545, 0.1261], ["Cr", "4i", 0.1185, 0, 0.5791], ["P", "4i", 0.3458, 0, 0.3435], ["O", "4i", 0.0094, 0, 0.3038], ["O", "4i", 0.2123, 0, 0.7586], ["O", "4i", 0.2184, 0, 0.3237], ["O", "4i", 0.3937, 0, 0.1218], ["O", "8j", 0.116, 0.3044, 0.532]], "relaxed_in": "r²SCAN+U (U = 1 eV on Cr)", "before_relaxation": {"source": "a calculated one from the Open Quantum Materials Database", "space_group": "C2/m", "cell": {"a": 12.203, "b": 6.35, "c": 6.198, "beta": 90.74}, "sites": [["Ag", "8j", 0.125, 0.2494, 0.1086], ["Cr", "4i", 0.114, 0, 0.5683], ["P", "4i", 0.3521, 0, 0.3505], ["O", "4i", 0.017, 0, 0.299], ["O", "4i", 0.2044, 0, 0.7757], ["O", "4i", 0.2243, 0, 0.315], ["O", "4i", 0.4087, 0, 0.1294], ["O", "8j", 0.1154, 0.3049, 0.5183]]}}, "notes_on_the_results": {"notes": ["Another state ties with parallel spins, which are shown by convention.", "Through its 6 O, Ag shares faces with 1 Ag and 1 Cr, edges with 3 Ag, and corners with 2 Cr and 4 P. Through its 6 O, Cr shares faces with 2 Ag, an edge with 1 Cr, and corners with 4 Ag and 3 P. Through its 4 O, P shares corners with 8 Ag and 3 Cr.", "Started from a learned potential's guess instead, DFT relaxes the crystal into another form, which isn't clearly lower.", "The magnetic order is undecided, since the lowest states are too close to rank with confidence.", "The gap depends on the order: in r²SCAN+U and on the same k-points, another state, with opposed spins and no net moment, has a gap that is 0.25 eV wider.", "Occupations of the d shells' natural orbitals, out of 1 for each spin, with U = 1 eV on Cr: Cr, majority 0.97, 0.47 × 2, 0.45, 0.35 and minority 0.39, 0.36, 0.30 × 2, 0.18.", "The electrons with a U may settle in several states, and this is the lowest that a search found in this cell.", "The band gap is indirect, from Γ to the zone-boundary point k = (0.5, 0.5, 0). Both edges of the gap belong to the majority spin. The least direct gap within one spin lies at Γ. Here k is in the reciprocal axes of the conventional cell.", "In our tests on oxides of tetravalent or pentavalent Cr, so narrow a gap in r²SCAN with a U was typically a quarter of HSE06's. So it may be several times too narrow, though the only one that we could set against measurement was too wide."]}, "run_times": {"relaxation_and_ground_state": ["The learned potential PET-OMat, first guess at the structure, which DFT may not use (20 atoms): 11 s on 4 vCPUs (AMD EPYC).", "r²SCAN+U single point, 15 runs (20 atoms): from 10 s (3×3×3 k-mesh, spin-polarised, light settings) to 39 s (50 k-points, spin-polarised, light settings) on 4 vCPUs (AMD EPYC), summing to 5.4 min.", "r²SCAN+U single point, 57 runs: from 8 s (20 atoms, 60 k-points, spin-polarised, light settings) to 2.0 min (40 atoms, 168 k-points, spin-polarised) on 16 vCPUs (AMD EPYC), summing to 23 min.", "r²SCAN+U search for the lowest filling of the orbitals, 5 runs (spin-polarised, light settings): from 16 s (20 atoms, 15 k-points) to 32 s (20 atoms, 12 k-points) on 4 vCPUs (AMD EPYC), summing to 1.8 min.", "r²SCAN+U relaxation, 11 runs: from 16 s (20 atoms, 144 k-points, 2 steps) to 6.8 min (40 atoms, 200 k-points, spin-polarised, 10 steps) on 16 vCPUs (AMD EPYC), summing to 14 min.", "r²SCAN+U single point with band energies, 2 runs (20 atoms, 180 k-points, spin-polarised): 26 s (bands at 20 k-points) and 31 s (bands at 160 k-points) on 16 vCPUs (AMD EPYC).", "Together these used 10 vCPU-hours."]}}